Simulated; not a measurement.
{"formula": "WSi2", "space_group": "I4/mmm", "property": "dilute substitutional solute", "of": {"solute": "Sb"}, "method": {"name": "r²SCAN supercell, relaxed in a fixed cell and corrected for its strain", "program": "dft", "known_error": "In pure non-magnetic metals, plain r²SCAN missed 22 measured heats of solution by 0.13 eV on average and up to 0.5, 32 changes of volume by 0.6 Å³ and up to 3.8, with transition metals' the worst, and 18 bindings with a vacancy by 0.07 eV and up to 0.2, and all three heats at saturation were 0.3 to 0.7 eV too high; no compound was checked."}, "notes": ["One atom of Sb took the place of one of Si or W in a supercell of 60 atoms that repeats every 10.2 Å, and the atoms were relaxed in the fixed cell. Each of two unlike sites was calculated.", "No site between the atoms was calculated. Each relaxation kept its starting symmetry, so a lower form with less would have been missed. Zero-point motion and the entropy of vibrations are left out.", "The values leave out spin–orbit coupling."], "caution": "Some of these results are doubtful; see the notes after them.", "values": {"replaces": "Si", "heat_of_solution_from_its_element_eV": 2.3, "chemical_potential_of_the_replaced_atom_for_that_heat_from_its_element_eV": -0.46, "heat_of_solution_at_saturation_eV": 2.3, "change_of_volume_Å3_per_solute_atom": 9.4, "strongest_binding_with_a_neighbouring_vacancy_that_is_not_rare_at_that_chemical_potential_eV": null}, "structure": {"cell": {"a": 3.212, "c": 7.803}, "sites": [["W", "2a", 0, 0, 0], ["Si", "4e", 0, 0, 0.3349]], "relaxed_in": "r²SCAN", "starting_structure": "a measured one from the Crystallography Open Database"}, "ground_state": {"method": "r²SCAN", "program": "dft", "energy_above_hull_meV_per_atom": 0, "magnetic_order": "none"}, "notes_on_the_results": {"notes": ["With a vacancy of Si at 2.58 Å, a check fails. The electrons or holes that it frees crowd the bands of so small a supercell, which can make its energy far too high. So any figure below for the binding energy is only as calculated, and doesn't count as a value.", "Its heat of solution on Si is 2.30 eV, counted from rhombohedral Sb (space group R-3m). That is for the growth of the host that favours the solute most, with a chemical potential, counted from the element at 0 K, of −0.46 eV for Si, in equilibrium with solid W₃Si₄ from Alexandria. It would be 6.92 eV on W, in the growth that favours each. So those differences aren't site preferences. In a growth in which the host is poorest in Si, the Sb prefers the site of Si to that of W by 5.53 eV. In a growth in which the host is poorest in W, the Sb prefers the site of Si to that of W by 4.16 eV. None of the compounds of Sb that were calculated would form first in that growth, so the heat at saturation is the same. The higher that is, the less dissolves.", "Relaxing moves the nearest atoms: 5 Si by 0.10 Å outwards on average; 5 W by 0.05 Å outwards on average. By the cell's stress and the host's bulk modulus, each atom of Sb would swell the crystal by 9.4 Å³, or 70% of a mean atom's volume. For the fixed cell's strain, 0.05 eV has been taken off its energy there. For so large a misfit, larger cells changed the heats by up to 0.2 eV in our tests. No moment was put on the solute.", "Its binding energy with a vacancy of Si at 2.58 Å is 1.20 eV, so they attract. There the Sb, which is on Si, moves 0.16 Å towards the empty site. With other neighbours it is 1.05 eV for Si at 2.63 Å, 0.90 eV for W at 2.61 Å and 0.74 eV for W at 2.61 Å. Each is counted from the solute and the vacancy in cells of their own, with every cell corrected for its strain. A lone vacancy takes 1.91 eV on Si and 3.13 eV on W, in the growth for which the heat of solution is given. A kind that takes over 0.3 eV more than the cheapest is rare, and its binding doesn't count.", "With the Sb on W, a check fails. The electrons or holes that it frees crowd the bands of so small a supercell, which can make its energy far too high. That bears on no value, but does on any figure above for that site or pair.", "The remaining notes are on the crystal's structure and ground state.", "Learned potentials relaxed some other structures of this formula and put them higher, and DFT didn't calculate them, so one may still be lower."]}, "run_times": {"this_property": ["Choice of a supercell: 3 s on 16 vCPUs (AMD EPYC).", "r²SCAN single point (3 atoms, 4,000 k-points): 46 s on 4 vCPUs (Intel Xeon 6975P-C).", "r²SCAN single point, 18 runs: from 13 s (3 atoms, 4,000 k-points) to 4.6 min (59 atoms, 200 k-points) on 16 vCPUs (AMD EPYC), summing to 24 min.", "r²SCAN relaxation in a fixed cell, 16 runs (3×3×3 k-mesh): from 20 s to 94 s (both of those: 59 atoms, 6 steps) on 16 vCPUs (AMD EPYC), summing to 10 min.", "Together these used 9.2 vCPU-hours.", "Its runs, timed or not, include those on the perfect crystal, but not any shared ones behind its elements' energies and its competing phases."]}}